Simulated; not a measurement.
{"formula": "CuZn2AlS4", "space_group": "I-42m", "property": "relaxed structure and formation energy", "method": {"name": "r²SCAN", "program": "dft", "known_error": "On compounds other than oxides and halides in our tests, it missed measured formation enthalpies by 0.06 eV per atom and volumes by 1.6% on average. Its competing phases and elements may have used any of our builds. Put on one zero, their energies agreed within 0.13 meV per atom in nine of ten, but about one magnetic run in fifty ended in another state."}, "notes": ["A learned potential took the relaxation's first steps, and DFT finished it. No distortion of lower symmetry was looked for, except any that an order of spins or orbitals brings, so the crystal may be unstable against one.", "The hull is built from a list of measured and predicted phases of these elements, in the same method. Most of those were relaxed by a learned potential and then loosely by DFT, which in a few left the potential's cell as it was.", "In our tests the cohesive energies of 22 transition metals missed by 0.4 eV per atom on average, and a compound carries its elements' errors in proportion.", "Our list of phases has no other structure of this formula, so none was compared.", "r²SCAN puts Cu's and Ag's filled d levels too high, so such a compound's gap is typically 0.6 to 1.1 eV too narrow, and can close."], "values": {"formation_energy_eV_per_atom": -0.976, "energy_above_hull_meV_per_atom": 1, "cohesive_energy_eV_per_atom": 3.76, "band_gap_eV": 2.19, "gap_is_direct": true, "least_direct_gap_eV": 2.19, "density_g_per_cm3": 3.83, "volume_Å3_per_atom": 18.97, "magnetic_order": "none", "dimensions_of_bonding": 3, "is_polar": false, "nearest_neighbours_Å": {"Al–S": 2.26, "Cu–S": 2.31, "Zn–S": 2.33}, "neighbours": {"Cu": "4 S at 2.31 Å [CuS₄ tetrahedron]", "Zn": "4 S at 2.33 Å [ZnS₄ tetrahedron]", "Al": "4 S at 2.26 Å [AlS₄ tetrahedron]", "S": "1 Al at 2.26 Å, 1 Cu at 2.31 Å and 2 Zn at 2.33 Å"}, "shortest_distances_of_other_pairs_Å": {"Cu–Zn": 3.77, "Zn–Al": 3.77, "Cu–Al": 3.78, "Zn–Zn": 3.78}, "lowest_mixture_of_other_formulas": [{"formula": "ZnS", "space_group": "F-43m", "share_of_atoms": 0.5, "formation_energy_eV_per_atom": -0.982, "structure_is_from": "the Materials Project"}, {"formula": "CuAlS2", "space_group": "I-42d", "share_of_atoms": 0.5, "formation_energy_eV_per_atom": -0.971, "structure_is_from": "the Materials Project"}], "energy_above_that_mixture_meV_per_atom": 1}, "structure": {"cell": {"a": 5.343, "c": 10.63}, "sites": [["Cu", "2a", 0, 0, 0], ["Zn", "4d", 0, 0.5, 0.25], ["Al", "2b", 0, 0, 0.5], ["S", "8i", 0.2463, 0.2463, 0.3786]], "relaxed_in": "r²SCAN", "before_relaxation": {"source": "a calculated one, made by putting other elements into a structure from the Materials Project or the Crystallography Open Database and relaxing it with the learned potential PET-OMat", "space_group": "I-42m", "cell": {"a": 5.398, "c": 10.673}, "sites": [["Cu", "2a", 0, 0, 0], ["Zn", "4d", 0, 0.5, 0.25], ["Al", "2b", 0, 0, 0.5], ["S", "8i", 0.2462, 0.2462, 0.379]]}}, "notes_on_the_results": {"notes": ["Through its 4 S, Cu shares corners with 8 Zn and 4 Al. Through its 4 S, Zn shares corners with 4 Cu, 4 Zn (Zn–S–Zn 108°) and 4 Al. Through its 4 S, Al shares corners with 4 Cu and 8 Zn.", "The formation energy is relative to fcc Cu, hcp Zn, fcc Al and orthorhombic S₈.", "No moments survive from a start with parallel spins.", "The band gap is direct, at Γ."]}, "run_times": {"relaxation_and_ground_state": ["The learned potential PET-MAD, first guess at the structure, which DFT may not use (8 atoms): 9 s on 4 vCPUs (AMD EPYC).", "r²SCAN single point, 2 runs (8 atoms): 3 s (245 k-points) and 8 s (75 k-points, spin-polarised) on 4 vCPUs.", "r²SCAN relaxation (8 atoms, 75 k-points, 4 steps): 5 s on 4 vCPUs (AMD EPYC 9R45).", "r²SCAN single point with band energies, 2 runs (8 atoms, 75 k-points): 8 s (bands at 61 k-points) and 9 s (bands at 3 k-points) on 4 vCPUs (AMD EPYC).", "Together these used 2.8 vCPU-minutes."]}}